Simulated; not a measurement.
{"formula": "Ru2P", "space_group": "Pnma", "property": "plasma frequency and Fermi velocity", "method": {"name": "r²SCAN", "program": "The DFT code and BoltzTraP2 26.3.1", "known_error": "In our tests on 28 metals, its plasma frequencies missed the measured ones by 13% in the median and were mostly too high, most of all in the magnets Fe and FeSn, at 1.7 and 2.6 times the measured."}, "notes": ["BoltzTraP2 interpolated the bands from 4080 irreducible k-points. The sums over the Fermi surface are at 300 K, without spin–orbit coupling. The plasma frequency is Drude's, unscreened. All electrons are taken to have one mean free path λ, which isn't calculated. Correlations that make electrons heavier are left out."], "caution": "The crystal's structure or ground state is in some doubt; see the notes after the results.", "structure": {"cell": {"a": 5.842, "b": 3.86, "c": 6.992}, "sites": [["Ru", "4c", 0.0133, 0.25, 0.1503], ["Ru", "4c", 0.1387, 0.25, 0.5788], ["P", "4c", 0.2502, 0.25, 0.8891]], "relaxed_in": "r²SCAN", "starting_structure": "a measured one from the Crystallography Open Database"}, "values": {"plasma_frequency_eV": 2.24, "rms_fermi_velocity_1e5_m_per_s": 1.98, "resistivity_times_mean_free_path_1e-16_ohm_m2": 21.1, "lowest_plasma_frequency_eV": 1.98, "highest_plasma_frequency_eV": 2.52, "resistivity_times_mean_free_path_along_best_axis_1e-16_ohm_m2": 18.1, "resistivity_times_mean_free_path_along_worst_axis_1e-16_ohm_m2": 23.3}, "ground_state": {"method": "r²SCAN", "program": "dft", "energy_above_hull_meV_per_atom": 21, "magnetic_order": "none"}, "notes_on_the_results": {"notes": ["The plasma frequency is 2.52 eV along a, 2.20 along c and 1.98 along b, with a root mean square of 2.24.", "The resistivity times λ is 18.1 × 10⁻¹⁶ Ω m² along a, 22.8 along c and 23.3 along b, with a harmonic mean of 21.1.", "The remaining notes are on the crystal's structure and ground state.", "Learned potentials relaxed some other structures of this formula and put them higher, and DFT didn't calculate them, so one may still be lower."]}, "run_times": {"this_property": ["r²SCAN single point with band energies, 13 runs (12 atoms, 280 k-points): from 8 s (bands at 90 k-points) to 29 s (bands at 1,020 k-points) on 16 vCPUs (AMD EPYC), summing to 3.7 min.", "BoltzTraP2, band interpolation and Boltzmann transport, 4 runs (12 atoms): from 4 s (9 bands, 90 irreducible k-points) to 21 s (11 bands, 1,491 irreducible k-points) on 4 vCPUs (AMD EPYC), summing to 38 s.", "BoltzTraP2, band interpolation and Boltzmann transport (12 atoms, 11 bands, 4,080 irreducible k-points): 59 s on 32 vCPUs (AMD EPYC).", "Together these used 93 vCPU-minutes."]}}